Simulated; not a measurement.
{"formula": "Sr2Sb2O2S3", "space_group": "C2/m", "property": "Seebeck coefficient against doping and temperature", "of": {"carriers": "electrons"}, "method": {"name": "Boltzmann equation at a constant relaxation time, on r²SCAN's bands with spin–orbit coupling", "program": "The DFT code and BoltzTraP2 26.3.1", "known_error": "In our only tests with gaps over 1 eV in r²SCAN, on three oxides and TiCoSb, whose gaps reach 2.2 eV, it fell short of all 14 measured coefficients, typically by a third."}, "notes": ["BoltzTraP2 interpolated the bands from 502 k-points that symmetry leaves distinct, and misses further points near the edges by about 1 meV.", "Each mass is that of one parabolic band with as many electrons and the same conductivity or Seebeck coefficient.", "While one sign of carrier conducts, the coefficient depends on how the relaxation time changes with energy, and not on its length. The second set of values has scattering in proportion to the density of states, which in doped crystals missed measurements by more, nearly always falling short, and sometimes had the wrong sign.", "The highest power factor is sought among the dopings of 10¹⁷ to 10²¹ per cm³ that give the coefficient the carriers' own sign, and leave the Fermi level within 0.5 eV of the gap.", "Doping only moves the Fermi level in the static crystal's bands, which is crude at 10²¹ per cm³. Phonon drag and polarons are left out, and whether the crystal can be so doped or so heated isn't calculated.", "The remaining notes are on the crystal's structure and ground state.", "The gap in r²SCAN is typically 20 to 30% too narrow, by our tests."], "caution": "Some of these results are doubtful; see the notes after them.", "structure": {"cell": {"a": 13.006, "b": 3.904, "c": 9.479, "beta": 124.6}, "sites": [["Sr", "4i", 0.0933, 0, 0.3881], ["Sb", "4i", 0.3079, 0, 0.8576], ["O", "4i", 0.3151, 0, 0.6581], ["S", "2a", 0, 0, 0], ["S", "4i", 0.3661, 0, 0.2988]], "relaxed_in": "r²SCAN", "starting_structure": "a calculated one, made by putting other elements into a structure from the Materials Project or the Crystallography Open Database and relaxing it with the learned potential PET-OMat"}, "values": {"net_doping_per_cm3": [1e+18, 1e+19, 1e+20, 1e+21], "seebeck_coefficient_microvolt_per_K": {"300 K": [-477, -286, -138, -33], "600 K": [-598, -401, -216, -68], "900 K": [-655, -459, -266, -98]}, "seebeck_coefficient_with_scattering_by_density_of_states_microvolt_per_K": {"300 K": [-389, -199, -59, -12], "600 K": [-504, -309, -136, -29], "900 K": [-571, -376, -190, -47]}, "seebeck_coefficient_by_axis_microvolt_per_K": {"best conducting": {"300 K": [-484, -293, -145, -30], "600 K": [-605, -408, -222, -58], "900 K": [-656, -459, -264, -85]}, "second": {"300 K": [-459, -268, -115, -60], "600 K": [-573, -376, -195, -116], "900 K": [-650, -460, -274, -153]}, "third": {"300 K": [-430, -237, -80, -68], "600 K": [-549, -354, -182, -120], "900 K": [-649, -459, -278, -161]}}, "conductivity_over_relaxation_time_1e18_per_ohm_m_s": {"300 K": [0.064, 0.63, 5.9, 41], "600 K": [0.055, 0.55, 5.2, 39], "900 K": [0.048, 0.48, 4.6, 36]}, "conductivity_over_relaxation_time_by_axis_1e18_per_ohm_m_s": {"best conducting": {"300 K": [0.14, 1.4, 14, 110], "600 K": [0.13, 1.3, 13, 97], "900 K": [0.12, 1.2, 11, 86]}, "second": {"300 K": [0.041, 0.4, 3.3, 14], "600 K": [0.029, 0.29, 2.5, 17], "900 K": [0.024, 0.23, 2.2, 19]}, "third": {"300 K": [0.0065, 0.062, 0.38, 1.6], "600 K": [0.0036, 0.035, 0.28, 1.9], "900 K": [0.0028, 0.027, 0.25, 2.1]}}, "undoped_seebeck_coefficient_microvolt_per_K": {"600 K": -79, "900 K": -4}, "undoped_seebeck_coefficient_with_scattering_by_density_of_states_microvolt_per_K": {"600 K": 96, "900 K": 137}, "undoped_seebeck_coefficient_by_axis_microvolt_per_K": {"best conducting": {"600 K": -634, "900 K": -385}, "second": {"600 K": 665, "900 K": 526}, "third": {"600 K": 538, "900 K": 456}}, "undoped_conductivity_over_relaxation_time_1e18_per_ohm_m_s": {"600 K": 2.4e-05, "900 K": 0.0031}, "undoped_conductivity_over_relaxation_time_by_axis_1e18_per_ohm_m_s": {"best conducting": {"600 K": 4.1e-05, "900 K": 0.0054}, "second": {"600 K": 2.8e-05, "900 K": 0.0036}, "third": {"600 K": 3e-06, "900 K": 0.00036}}, "undoped_carriers_of_each_sign_per_cm3": {"600 K": 240000000000000.0, "900 K": 3.3e+16}, "fermi_level_above_the_conduction_band_bottom_eV": {"300 K": [-0.07, -0.01, 0.08, 0.27], "600 K": [-0.22, -0.09, 0.04, 0.26], "900 K": [-0.39, -0.21, -0.02, 0.24]}, "conductivity_mass_in_electron_masses": {"300 K": [0.44, 0.45, 0.48, 0.69], "600 K": [0.51, 0.51, 0.54, 0.73], "900 K": [0.59, 0.59, 0.61, 0.79]}, "seebeck_mass_in_electron_masses": {"300 K": [0.88, 0.91, 1.2, 1.1], "600 K": [1.1, 1.1, 1.2, 1.2], "900 K": [1.2, 1.2, 1.2, 1.2]}, "highest_power_factor_over_relaxation_time_1e10_W_per_m_K2_s": {"300 K": 12, "600 K": 28, "900 K": 42}, "doping_at_that_power_factor_per_cm3": {"300 K": 2e+20, "600 K": 3e+20, "900 K": 4e+20}, "seebeck_coefficient_at_that_power_factor_microvolt_per_K": {"300 K": -111, "600 K": -151, "900 K": -162}, "gap_of_these_bands_eV": 1.29}, "ground_state": {"method": "r²SCAN", "program": "dft", "energy_above_hull_meV_per_atom": 5, "magnetic_order": "none"}, "notes_on_the_results": {"notes": ["The bands have a gap of 1.29 eV, against a gap of 1.34 eV without spin–orbit coupling.", "Within 0.3 eV of their bottom, the conduction bands have minima at Γ (one valley) and at a point near k = (1, 0.33, 0) (2 valleys, 0.24 eV higher). Here k is in the reciprocal axes of the conventional cell. Valleys with a barrier of under 15 meV between them count as one.", "The undoped values hang on the gap, and the coefficient above all on the assumption that electrons and holes have the same relaxation time. At 600 and 900 K the two sets disagree even in its sign, so the bands alone don't settle it. At 600 and 900 K they hold only for a perfect crystal, since a real one's defects can outnumber so few carriers. At 600 K the coefficient can be tens of μV/K off, since the sums count no state over 18 kT from the Fermi level. At 300 K the gap is too wide for the sums to give them.", "The values without an axis are for grains of all orientations side by side. In so low a symmetry the axes are the conductivity's principal ones, which are found anew at each doping and temperature. It can conduct under 5% as well along the third as it does at best, so the coefficient there is of little use, and a few carriers of the other sign can set it."]}, "run_times": {"this_property": ["r²SCAN+SOC single point with band energies, 3 runs (9 atoms, 48 k-points): from 14 s (bands at 58 k-points) to 33 s (bands at 208 k-points) on 16 vCPUs (AMD EPYC), summing to 78 s.", "BoltzTraP2, band interpolation and Boltzmann transport (9 atoms, 5 bands, 502 irreducible k-points): 5 s on 4 vCPUs (AMD EPYC).", "BoltzTraP2, band interpolation and search for valleys (9 atoms, 5 bands, 502 irreducible k-points): 5 s on 4 vCPUs (AMD EPYC).", "Together these used 21 vCPU-minutes."]}}